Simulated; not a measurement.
{"formula": "PbS", "space_group": "Fm-3m", "property": "phonon-limited carrier mobility", "of": {"carriers": "electrons"}, "method": {"name": "An attempt at the iterated Boltzmann equation with all phonons and electron–phonon matrix elements in PBEsol at the structure given, dipoles and quadrupoles included, on bands that our own script fitted to HSE06's, with spin–orbit coupling in the bands but not in the permittivities", "program": "ABINIT 10.8.3, and our DFT code for HSE06's bands"}, "notes": ["Spin–orbit coupling, which the permittivities lack, can bring the bands' edges up to about 1 eV closer with so heavy an element, so the electronic permittivity may be too low.", "The remaining notes are on the crystal's structure and ground state.", "The ground state's two gaps alone don't show whether spin–orbit coupling has inverted the bands.", "Without spin–orbit coupling, the gap in r²SCAN+rVV10 of a compound of Pb, Bi or Po can be far wider than the real one, as it is in PbTe and Bi₂Te₃.", "With spin–orbit coupling a gap in r²SCAN+rVV10 is usually too narrow, unless the bands are inverted, so it needn't be nearer the real one than the gap without."], "caution": "Some of these results are doubtful; see the notes after them.", "structure": {"cell": {"a": 5.941}, "sites": [["Pb", "4a", 0, 0, 0], ["S", "4b", 0.5, 0.5, 0.5]], "relaxed_in": "r²SCAN+rVV10", "starting_structure": "a measured one from the Crystallography Open Database"}, "values": {"drift_mobility_300K_cm2_per_V_s": null}, "measured": ["The measured electron mass is 0.105 ± 0.015 mₑ, the longitudinal mass, at 4 K (quoted by Egerton, thesis, 1968).", "The measured static permittivity is 175, from measured optical phonon frequencies (quoted by Egerton, thesis, 1968).", "The measured electronic permittivity is 17.2 (quoted by Zhang et al., Physical Review B, 2009).", "The measured electron mobility is 560 cm²/(V s), at 295 K, by the Hall effect, on a single crystal (quoted by Egerton, thesis, 1968).", "A static permittivity can change greatly with temperature where a phonon is soft.", "Defects scatter too, so a real sample's value tends to lie below a perfect crystal's."], "ground_state": {"method": "r²SCAN+rVV10", "program": "our DFT code", "energy_above_hull_meV_per_atom": 0, "magnetic_order": "none"}, "notes_on_the_results": {"notes": ["No value is given, since with spin–orbit coupling, PBEsol leaves only 0.20 eV between the valence and conduction states at the band edge, and may even have them in the wrong order. The valleys that are named are PBEsol's, so their places and number may be wrong, above all if it inverts the bands.", "The run's numbers follow all the same, and may be far off. Its mobility at 300 K came out at 990 cm²/(V s).", "The electrons lie in four valleys at L.", "Averaged over the electrons at 300 K, their conductivity mass is 0.12 mₑ and their density-of-states mass, for all the valleys together, 0.30 mₑ. The mobility and that conductivity mass imply that they lose their momentum every 68 fs.", "With PBEsol's gap widened by 0.08 eV, and without spin–orbit coupling, the electronic permittivity is 16.1 and the static one 176.7. The difference between their inverses, 0.057, and the polar phonons' energy set how strongly those of long wavelength scatter. The highest phonon has 28 meV. At shorter wavelengths the scattering keeps more of PBEsol's own screening.", "With a third as many wavevectors for the carriers, the mobility is 49% higher, so the value isn't converged."], "on_the_method": {"known_error": "It leaves out defects, dopants, polarons and two-phonon scattering, and our tests, in which ten mobilities came out 0.7 to 3.2 times those measured, had no run that failed a check, as this one did."}}, "run_times": {"this_property": ["ABINIT, PBEsol search for band valleys with its ground state (2 atoms, bands with spin–orbit coupling): 69 s on 32 vCPUs (AMD EPYC).", "ABINIT, PBEsol DFPT electron–phonon coupling with its ground state and iterative Boltzmann mobilities (2 atoms, 4×4×4 q-mesh, k-meshes up to 96×96×96 near the band edge, bands with spin–orbit coupling): 13 min on 32 vCPUs (Intel Xeon)."]}}